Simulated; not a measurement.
{"formula": "KZnBP2O8", "space_group": "C2/c", "property": "refractive index and optical absorption", "method": {"name": "r²SCAN by independent particles, moved to HSE06's gap, without excitons, local fields, phonons or spin–orbit coupling", "program": "dft", "known_error": "In our tests on 54 crystals with direct gaps over 1.2 eV, it missed the refractive index measured below the gap by 3% on average, while Abbe numbers were about a quarter too high, and absorption near the edge was often only half the measured."}, "notes": ["The onsets share the error of HSE06's gap. In our tests on 19 crystals other than halides to which it gave over 6 eV, HSE06 missed the measured gap, mostly an edge of absorption, by 0.65 eV on average, and was usually too narrow.", "The remaining notes are on the crystal's structure and ground state.", "The gap in r²SCAN is typically 20 to 30% too narrow, by our tests."], "values": {"refractive_index_at_long_wavelengths": 1.55, "electronic_permittivity": 2.41, "refractive_index_at_589_nm": 1.56, "birefringence_at_long_wavelengths": 0.007, "birefringence_at_589_nm": 0.007, "abbe_number": 85, "onset_of_direct_absorption_at_1_per_μm_eV": 7.37, "onset_above_band_gap_eV": 0.51, "onset_of_direct_absorption_at_10_per_μm_eV": 8.28, "direct_absorption_at_589_nm_per_μm": 0, "efficiency_of_an_ideal_solar_cell_0.5_μm_thick_by_direct_absorption_percent": 0.0}, "structure": {"cell": {"a": 12.571, "b": 12.775, "c": 8.442, "beta": 91.24}, "sites": [["K", "4e", 0, 0.0332, 0.25], ["K", "4e", 0, 0.4035, 0.25], ["Zn", "8f", 0.1251, 0.1885, 0.5627], ["B", "8f", 0.1841, 0.3903, 0.9256], ["P", "8f", 0.1298, 0.1802, 0.9394], ["P", "8f", 0.1913, 0.418, 0.5918], ["O", "8f", 0.0194, 0.135, 0.9631], ["O", "8f", 0.1246, 0.2987, 0.9819], ["O", "8f", 0.1356, 0.332, 0.4957], ["O", "8f", 0.1483, 0.4752, 0.0294], ["O", "8f", 0.1501, 0.4171, 0.7637], ["O", "8f", 0.1737, 0.1618, 0.7766], ["O", "8f", 0.1886, 0.0902, 0.4151], ["O", "8f", 0.2015, 0.1257, 0.0677]], "relaxed_in": "r²SCAN", "starting_structure": "a measured one from the Crystallography Open Database"}, "ground_state": {"method": "r²SCAN", "program": "dft", "energy_above_hull_meV_per_atom": 0, "magnetic_order": "none"}, "notes_on_the_results": {"notes": ["Every transition is moved up by 1.29 eV, which makes the least direct gap 6.87 eV, as in HSE06. That is also its band gap, to within 0.02 eV.", "The transition across r²SCAN's least direct gap, at Γ, is forbidden or nearly so: its Kane energy 2|p|²/m is under 0.01 eV. The first transition at that point whose mean Kane energy is 1 eV or more lies 1.20 eV higher.", "Direct absorption that is under 1 per μm, but can still matter in a thick piece, begins at the least direct gap of 6.87 eV.", "Some polarisation reaches 1 per μm at 7.13 eV, and at 7.46 eV all of them do, a spread of 0.33 eV. The first polarisation lies along b and the last at 36° from a, 90° apart.", "Up to 14 eV, the mean ε₂, smoothed by 0.1 eV, has peaks of 0.73 at 8.8 eV and 2.9 at 12.4 eV."]}, "run_times": {"this_property": ["HSE06 single point with band energies (52 atoms, 12 k-points, bands at 4 k-points): 34 s on 32 vCPUs (AMD EPYC).", "r²SCAN single point with independent-particle optics (52 atoms, 30 k-points, 15-point k-mesh for the optics, 322 bands, k·p interpolation between the k-points): 44 s on 16 vCPUs (AMD EPYC).", "r²SCAN single point with independent-particle optics (52 atoms, 30 k-points, 1 k-point for the optics, 103 empty bands): 29 s on 16 vCPUs (AMD EPYC).", "Together these used 38 vCPU-minutes."]}}